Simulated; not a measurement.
{"formula": "MgCr2O4", "space_group": "Fd-3m", "property": "surface energy and band edges", "of": {"face": "(1 0 0)", "termination": "half a plane of Cr, with 2 O at 0.10 Å beneath it as cut"}, "method": {"name": "r²SCAN+U (U = 1 eV on Cr) on a slab, with HSE06 for the band edges that are marked so", "program": "dft", "known_error": "Magnets with a gap are untested, and on ten faces of other crystals ionisation energies were on average 0.8 eV too low in r²SCAN and 0.4 eV off in HSE06, and up to 1.7 and 1.1 too low. No slab in those tests had a U."}, "notes": ["The slab was started in the crystal's magnetic order, and no other was tried at the face.", "The band edges are the crystal's own, and leave out the face's states in the gap.", "The moments are sizes, for each element's outermost atoms, however deep those lie. Each is within a sphere whose radius is about 0.4 of its atom's shortest bond, so a change in that bond at the face changes the value by that alone.", "The cut leaves half of one plane on each side, and a face that ends in a whole plane can have very different values.", "The cut breaks 17.3 Cr–O (2.00 Å) and 11.5 Mg–O (1.97 Å) bonds per nm², for the two new faces together.", "With a U, the d or f electrons at a face may have several states, and no other was sought.", "The slab is bare and stoichiometric. A learned potential (PET-OMat) chose its cut and starting positions, from which r²SCAN+U relaxed it, with its middle held. A reconstruction may have been missed.", "The remaining notes are on the crystal's structure and ground state.", "In our tests on oxides, the gap in r²SCAN with a U missed measured ones by 0.5 eV on average, and was about as often too wide as too narrow.", "r²SCAN+U can choose the wrong magnetic order, or give one to a crystal that really has none."], "caution": "Some of these results are doubtful; see the notes after them.", "values": {"surface_energy_J_per_m2": 2.92, "ionisation_energy_eV": 6.81, "electron_affinity_eV": 3.56, "ionisation_energy_hse06_eV": 7.79, "electron_affinity_hse06_eV": 3.04, "gap_at_face_eV": 1.27, "filled_surface_states_above_valence_top_eV": 1.04, "empty_surface_states_below_conduction_bottom_eV": 0.93, "tensile_surface_stress_averaged_over_directions_N_per_m": 1.6, "outer_atoms_move_out_from_slab_middle_A": {"Cr": -0.41}, "moment_within_spheres_of_topmost_atoms_μB": {"Cr": 2.05}, "their_moment_within_spheres_in_the_crystal_μB": {"Cr": 2.44}}, "structure": {"origin_choice": 2, "cell": {"a": 8.346}, "sites": [["Mg", "8a", 0.125, 0.125, 0.125], ["Cr", "16d", 0.5, 0.5, 0.5], ["O", "32e", 0.261, 0.261, 0.261]], "relaxed_in": "r²SCAN+U (U = 1 eV on Cr)", "starting_structure": "a measured one from the Crystallography Open Database", "slab": {"atoms": 84, "thickness_A": 25.1, "surface_cell": {"a": 5.89, "b": 5.89, "gamma": 90.0}}}, "ground_state": {"method": "r²SCAN+U", "program": "dft", "energy_above_hull_meV_per_atom": 0, "magnetic_order": "antiferromagnetic"}, "notes_on_the_results": {"notes": ["Relaxing forms new Mg–O bonds of 1.90 Å in place of severed ones.", "It moves O atoms by up to 2.6 Å, so the values are of a face that has rearranged, and may no longer end as it was cut.", "Another cut of this face, which the learned potential puts about as low or lower, wasn't calculated to the end or failed a check.", "The remaining notes are on the crystal's structure and ground state.", "In its magnetic order, a distortion strains the crystal by up to 0.3% and shifts atoms by up to 0.01 Å, which is averaged out in the structure that is given."]}, "run_times": {"this_property": ["The learned potential PET-OMat, first guess at the structure, which DFT may not use (28 atoms): 11 s on 4 vCPUs (AMD EPYC).", "The learned potential PET-OMat, screening and relaxations of candidate slabs, 4 runs: from 85 s (at most 96 atoms, 1 face) to 6.5 min (at most 200 atoms, 4 faces) on 16 vCPUs, summing to 12 min.", "r²SCAN+U single point, 14 runs (spin-polarised): from 21 s (28 atoms, 105 k-points) to 10 min (140 atoms, 15 k-points, cell with vacuum) on 16 vCPUs (AMD EPYC), summing to 32 min.", "r²SCAN+U single point, 3 runs (28 atoms, spin-polarised): from 21 s (48 k-points) to 31 s (40 k-points) on 4 vCPUs (AMD EPYC), summing to 80 s.", "r²SCAN+U single point, 2 runs (spin-polarised, cell with vacuum): 14 min (84 atoms, 100 k-points) and 14 min (140 atoms, 60 k-points) on 32 vCPUs (AMD EPYC).", "r²SCAN+U relaxation in a fixed cell, 6 runs (spin-polarised, cell with vacuum): from 56 s (56 atoms, 6 k-points, 6 steps) to 13 min (140 atoms, 12 k-points, 8 steps) on 16 vCPUs, summing to 27 min.", "r²SCAN+U single point with band energies, 3 runs (spin-polarised, cell with vacuum): from 5.5 min (84 atoms, 12 k-points, bands at 22 k-points) to 32 min (140 atoms, 15 k-points, bands at 22 k-points) on 16 vCPUs, summing to 44 min.", "r²SCAN+U single point with band energies (28 atoms, 32 k-points, bands at 1 k-point, spin-polarised): 18 s on 4 vCPUs (AMD EPYC).", "HSE06 single point (28 atoms, 32 k-points, spin-polarised): 46 s on 16 vCPUs (Intel Xeon).", "HSE06 single point (84 atoms, 6 k-points, spin-polarised, cell with vacuum): 81 min on 32 vCPUs (AMD EPYC).", "HSE06 single point, 2 runs (56 atoms, spin-polarised, cell with vacuum): 46 min (6 k-points) and 46 min (9 k-points) on 16 vCPUs (AMD EPYC).", "Together these used 114 vCPU-hours.", "These runs were for 5 cuts of its faces together."]}}